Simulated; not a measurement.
{"subject": "A step of wet etching: the Si–H bond of Si(SiH₃)₂(OH)–H, attacked in water by H₂O₂ with NH₃, as an oxidant, with 3 further water molecules", "context": "The cluster is a free molecule that stands for one site of silicon, with no lattice to hold it. The etchant is met in the SC-1 clean. Clusters and etchants are crossed systematically, so this needn't be a workable etch, and one step's rate isn't a film's etch rate.", "cluster_smiles": "O[Si:1]([SiH3])([SiH3])[H:2]", "etchant_smiles": "[OH:3][OH:4].N", "numbered_atoms": "1 is the centre, 2 leaves it, and 3 or an atom like it attacks, and parts from 4. Protons on N, O, S and halogens are free to move, so the names are of the starting forms.", "total_charge": 0, "method": {"search": "A learned potential (OrbMol-v2), with a correction for the solvent that we fitted to DFT, searched at random for the complexes, intermediates and saddles, with protons passing directly or by way of the other molecules. It kept only paths on which the named etchant breaks the named bond, though a water may bind the centre too, and which leave the cluster's other bonds whole. So an attack by another of the molecules, on another bond or on a capping group may be faster. Most of that search ran on a quicker network that we taught to copy the potential, which then refined the lowest. All structures are closed shells, so no path by way of radicals, or of the solid's own electrons and holes, was searched.", "structures_and_vibrations": "B3LYP-D4 in PySCF, in a C-PCM continuum of water with SMD's radii (but at least 2 Å for metals), then converged the lowest candidates, followed each saddle downhill to both its ends by relaxations in short steps, and gave the vibrations, by differences of its forces. Its basis is def2-SVP on H to F, and def2-TZVP on heavier atoms without the main groups' f functions, with diffuse functions on N, chalcogens and halogens. Every structure, vibration and energy here is from DFT or beyond. ", "energies": "Final energies are single points by PySCF, in the def2-TZVPD basis with density fitting, in SMD's continuum of water at 25 °C, with SMD18's radii for Br and I and at least 2 Å for each metal. Elements past Kr have def2's scalar-relativistic core potentials, and there is no other relativity, no spin–orbit coupling and no counterpoise correction. The second continuum is C-PCM, with 1.2 times the van der Waals radii (1.32 Å for H, and at least 2.4 Å for metals) and no surface tensions. The values in a vacuum are on the same structures. There most ions with two or more negative charges don't bind their last electrons, which only the basis holds in. CCSD(T) is a composite estimate of its basis limit in a vacuum, with ωB97M-V's solvation energy added: Hartree–Fock in quadruple zeta, MP2's correlation extrapolated from triple and quadruple zeta (both by PySCF), and Psi4's DLPNO-CCSD(T) less its local MP2 in triple zeta, with its normal cut-offs, but for a tight one on pairs and looser ones on triples. The bases are jun-cc-pV(n+d)Z for H, B to F and Al to Cl, cc-pwCVnZ for the d block, and aug-cc-pwCVnZ less its highest diffuse shell for the heavier p block, with core potentials from Cu on. The d block's outer cores and the heavier p block's d shells are correlated, and other cores are frozen. On 14 small reactions of ours, the local approximation was 0.014 eV (0.6% of their mean size) from canonical CCSD(T) on average, and at most 0.04 eV (3%), and bound every complex a little too weakly.", "charges_and_bond_orders": "Charges, Wiberg's bond orders (both in intrinsic atomic orbitals) and frontier levels are ωB97M-V's in SMD. Atoms are numbered by their lines in that point's own structure, and angles are in degrees.", "free_energies": "A free energy adds to each method's energy the zero-point and thermal terms of a rigid rotor and harmonic oscillator, with Grimme's free-rotor entropy for soft modes, at 1 mol/L. Each state is the lowest arrangement that was found for it, with no symmetry number or entropy of conformers, so values are for one bond. Changes of conformer and of hydrogen bonds, the moves of protons away from an intermediate's centre or within the reactants' and products' complexes, and a metal's uptake of water are all taken to be fast.", "barriers_and_rates": "The barrier is the largest rise in free energy along the path, from the separate reactants, their complex, or any intermediate that is reached before that rise's top. B3LYP-D4, with estimated thermal terms, judges which minima off the path are so reached. But where such a minimum seemed deep enough to raise the barrier, and its way in lay within about 30 kJ/mol of that top, ωB97M-V at 25 °C settles it for all methods. Every method's barrier is along the path that is lowest by ωB97M-V, which needn't be its own lowest. Rates are Eyring's, with no tunnelling or recrossing. The continuum is that of pure water at 25 °C at every temperature, which is a rough stand-in for a hot or concentrated bath, and its own entropy is counted in the energy. Bringing molecules together costs a gas's entropy here, so a barrier from the separate reactants probably grows too fast with temperature, by roughly 15 kJ/mol in 100 K, and these rates give no reliable activation energy."}, "known_errors": "These calculations missed their check against measurements, in every method. On 31 measured rates of molecules in water, ωB97M-V's barriers are 13 kJ/mol (17%) off on average, which is over a hundredfold in rate. It orders 49 of 53 clearly different pairs of molecules' rates rightly, but its differences are about as far off as the measured ones are large. Against 19 etch rates of Si, Ge and their compounds, each taken as one site's barrier, it's 27 kJ/mol (30%) off, and orders only 16 of 21 clear pairs rightly, so it doesn't predict selectivities. Its 22 activation energies are 30 kJ/mol (51%) too low on average. No molecule tested an oxidation, fluoride's attack on Si, or any bond of Si or Ge but Si–O, and nothing tested HfO₂, ZrO₂, a low-k film or any III–V compound but AlN. For Si–Si and Si–H bonds, ωB97M-V's barriers are 4 kJ/mol (5%) off on average against five etch rates of silicon, in baths with no oxidant. In our oxidations by peroxides, ωB97M-V is on average 14 kJ/mol (about 12% of the barrier) above CCSD(T) at 100 highest saddles whose O–O is over 1.7 Å, by up to 49, but on average level with it at 292 shorter ones. So a barrier with a long O–O is probably too high, and its choice between two mechanisms with unlike O–O lengths is unreliable. The products' complex is the lowest oxidised form that was found, which may lie further steps beyond the last saddle. In our own tests, three new searches in place of the one, with an earlier and less thorough way of following them up, moved 102 barriers by 4 kJ/mol (6%) on average, 13 of them by over 10, and by at most 26. Converging and vibrating the structures again in a triple-zeta basis on every atom moved 21 smaller cases' barriers by 1.2 kJ/mol (1.4%) on average, and by at most 4. The forces leave out the grid's response. Adding it, on a finer grid, moved 34 structures' free energies by 0.3 kJ/mol on average (0.4% of a typical barrier), and by at most 3.", "separate_reactants": {"about": "The zero of every level is the cluster alone at 1 mol/L, and the etchant together with its waters at 1 mol/L, each in the continuum. That leaves out the coming together of NH₃ and H₂O₂ from a dilute bath, whose free energy is +3 kJ/mol by ωB97M-V at 1 mol/L, from three waters round each.", "cluster": {"centre": "Si2", "centre's_charge": 0.7, "centre's_neighbours": [{"atoms": "Si2–H6", "group": "H, which leaves", "length_ang": 1.486, "bond_order": 0.93, "charge": -0.14}, {"atoms": "Si2–O1", "group": "OH", "length_ang": 1.676, "bond_order": 0.74, "charge": -0.91, "hydrogen_bonds_accepted": 0, "angle_from_the_leaving_atom": 104}, {"atoms": "Si2–Si3", "group": "SiH₃", "length_ang": 2.355, "bond_order": 0.96, "charge": 0.35, "angle_from_the_leaving_atom": 110}, {"atoms": "Si2–Si4", "group": "SiH₃", "length_ang": 2.355, "bond_order": 0.96, "charge": 0.35, "angle_from_the_leaving_atom": 109}], "highest_filled_eV": -9.28, "lowest_empty_eV": 0.769}, "etchant_with_its_waters": {"molecules": "H₂O₂ + NH₃ + 3 H₂O", "highest_filled_eV": -10.094}}, "mechanism": "oxidation in several steps", "lowest_path_found": [{"point": "the reactants' complex", "molecules": "Si₃H₇O⁻ + H₂O₂ + NH₄⁺ + 3 H₂O", "free_energy_at_25_C_kJ_per_mol": {"ωB97M-V": 18.8, "PBE0-D3(BJ)": 10.7, "r²SCAN-D4": 7.9, "LC-ωPBE-D3(BJ)": 16.6, "ωB97M-V in C-PCM": 21.9}, "energy_without_thermal_terms_by_ωB97M-V_kJ_per_mol": -43.1, "centre": "Si2", "centre's_charge": 0.72, "centre's_neighbours": [{"atoms": "Si2–H5", "group": "H, which leaves", "length_ang": 1.5, "bond_order": 0.88, "charge": -0.18}, {"atoms": "Si2–O1", "group": "O", "length_ang": 1.624, "bond_order": 0.87, "charge": -1.01, "hydrogen_bonds_accepted": 3, "angle_from_the_leaving_atom": 112}, {"atoms": "Si2–Si3", "group": "SiH₃", "length_ang": 2.361, "bond_order": 0.94, "charge": 0.31, "angle_from_the_leaving_atom": 106}, {"atoms": "Si2–Si4", "group": "SiH₃", "length_ang": 2.361, "bond_order": 0.94, "charge": 0.31, "angle_from_the_leaving_atom": 106}]}, {"point": "saddle 1", "what": "Between the two ends of its descents, Si2–O6 forms and H19 moves from O6 to N8.", "unstable_mode_per_cm": "740i", "that_mode_mostly_changes": ["O6–H19", "N8–H19"], "free_energy_at_25_C_kJ_per_mol": {"ωB97M-V": 35.2, "PBE0-D3(BJ)": 38.0, "r²SCAN-D4": 30.3, "LC-ωPBE-D3(BJ)": 36.3, "ωB97M-V in C-PCM": 42.9}, "energy_without_thermal_terms_by_ωB97M-V_kJ_per_mol": -14.6, "centre": "Si2", "centre's_charge": 0.69, "centre's_neighbours": [{"atoms": "Si2–H5", "group": "H, which leaves", "length_ang": 1.488, "bond_order": 0.9, "charge": -0.17}, {"atoms": "Si2–O1", "group": "OH", "length_ang": 1.698, "bond_order": 0.69, "charge": -0.93, "hydrogen_bonds_accepted": 0, "angle_from_the_leaving_atom": 106}, {"atoms": "Si2–Si3", "group": "SiH₃", "length_ang": 2.35, "bond_order": 0.96, "charge": 0.35, "angle_from_the_leaving_atom": 111}, {"atoms": "Si2–Si4", "group": "SiH₃", "length_ang": 2.342, "bond_order": 0.98, "charge": 0.38, "angle_from_the_leaving_atom": 113}, {"atoms": "Si2–O6", "group": "O(O)", "length_ang": 2.648, "bond_order": 0.1, "charge": -0.47, "hydrogen_bonds_accepted": 2, "angle_from_the_leaving_atom": 69}], "other_changing_bonds": [{"atoms": "O6–H19", "length_ang": 1.242, "bond_order": 0.4}, {"atoms": "N8–H19", "length_ang": 1.26, "bond_order": 0.47}]}, {"point": "intermediate 1", "what": "an adduct", "molecules": "Si₃H₉O₃⁻ + NH₄⁺ + 3 H₂O", "free_energy_at_25_C_kJ_per_mol": {"ωB97M-V": 27.9, "PBE0-D3(BJ)": 33.0, "r²SCAN-D4": 25.9, "LC-ωPBE-D3(BJ)": 30.0, "ωB97M-V in C-PCM": 32.5}, "energy_without_thermal_terms_by_ωB97M-V_kJ_per_mol": -36.9, "centre": "Si2", "centre's_charge": 0.7, "centre's_neighbours": [{"atoms": "Si2–H5", "group": "H, which leaves", "length_ang": 1.489, "bond_order": 0.9, "charge": -0.18}, {"atoms": "Si2–O1", "group": "OH", "length_ang": 1.836, "bond_order": 0.48, "charge": -0.86, "hydrogen_bonds_accepted": 2, "angle_from_the_leaving_atom": 88}, {"atoms": "Si2–Si3", "group": "SiH₃", "length_ang": 2.376, "bond_order": 0.91, "charge": 0.31, "angle_from_the_leaving_atom": 124}, {"atoms": "Si2–Si4", "group": "SiH₃", "length_ang": 2.355, "bond_order": 0.95, "charge": 0.33, "angle_from_the_leaving_atom": 118}, {"atoms": "Si2–O6", "group": "O(O)", "length_ang": 1.893, "bond_order": 0.43, "charge": -0.55, "hydrogen_bonds_accepted": 1, "angle_from_the_leaving_atom": 89}]}, {"point": "saddle 2", "what": "Between the two ends of its descents, H5–O7 forms, Si2–H5 breaks and O6–O7 breaks.", "unstable_mode_per_cm": "577i", "that_mode_mostly_changes": ["H5–O7", "O6–O7"], "free_energy_at_25_C_kJ_per_mol": {"ωB97M-V": 99.9, "PBE0-D3(BJ)": 81.3, "r²SCAN-D4": 47.5, "LC-ωPBE-D3(BJ)": 121.0, "ωB97M-V in C-PCM": 104.1}, "energy_without_thermal_terms_by_ωB97M-V_kJ_per_mol": 38.8, "centre": "Si2", "centre's_charge": 0.93, "centre's_neighbours": [{"atoms": "Si2–H5", "group": "H, which leaves", "length_ang": 1.574, "bond_order": 0.6, "charge": -0.14}, {"atoms": "Si2–O1", "group": "OH", "length_ang": 1.677, "bond_order": 0.72, "charge": -0.93, "hydrogen_bonds_accepted": 0, "angle_from_the_leaving_atom": 129}, {"atoms": "Si2–Si3", "group": "SiH₃", "length_ang": 2.409, "bond_order": 0.83, "charge": 0.25, "angle_from_the_leaving_atom": 87}, {"atoms": "Si2–Si4", "group": "SiH₃", "length_ang": 2.363, "bond_order": 0.9, "charge": 0.27, "angle_from_the_leaving_atom": 116}, {"atoms": "Si2–O7", "group": "O(O)", "length_ang": 1.797, "bond_order": 0.5, "charge": -0.57, "hydrogen_bonds_accepted": 1, "angle_from_the_leaving_atom": 62}], "other_changing_bonds": [{"atoms": "H5–O7", "length_ang": 1.741, "bond_order": 0.19}, {"atoms": "O6–O7", "length_ang": 1.699, "bond_order": 0.71}]}, {"point": "the products' complex", "molecules": "Si₃H₇O₂⁻ + NH₄⁺ + 4 H₂O", "free_energy_at_25_C_kJ_per_mol": {"ωB97M-V": -415.2, "PBE0-D3(BJ)": -416.3, "r²SCAN-D4": -420.2, "LC-ωPBE-D3(BJ)": -418.5, "ωB97M-V in C-PCM": -410.8}, "energy_without_thermal_terms_by_ωB97M-V_kJ_per_mol": -477.2, "centre": "Si2", "centre's_charge": 1.09, "centre's_neighbours": [{"atoms": "Si2–H5", "group": "H(O), which leaves", "length_ang": 2.278, "bond_order": 0, "charge": 0.38}, {"atoms": "Si2–O1", "group": "O", "length_ang": 1.615, "bond_order": 0.89, "charge": -1.02, "hydrogen_bonds_accepted": 3}, {"atoms": "Si2–Si3", "group": "SiH₃", "length_ang": 2.369, "bond_order": 0.89, "charge": 0.26}, {"atoms": "Si2–Si4", "group": "SiH₃", "length_ang": 2.361, "bond_order": 0.91, "charge": 0.3}, {"atoms": "Si2–O7", "group": "OH", "length_ang": 1.671, "bond_order": 0.73, "charge": -0.94, "hydrogen_bonds_accepted": 0}]}], "barrier": {"at_25_C_kJ_per_mol": {"ωB97M-V": 99.9, "PBE0-D3(BJ)": 81.3, "r²SCAN-D4": 47.5, "LC-ωPBE-D3(BJ)": 121.0, "ωB97M-V in C-PCM": 104.1}, "range_over_the_methods_kJ_per_mol": 73.5, "that_range_as_percent_of_ωB97M-V's_barrier": 74, "by_ωB97M-V_it_runs": "from the separate reactants to saddle 2", "its_parts_by_ωB97M-V_kJ_per_mol": {"energy_in_a_vacuum": 86.9, "the_continuum": -48.2, "zero_point_energy": 5.0, "thermal_enthalpy": -1.2, "minus_T_times_entropy": 57.4}, "the_same_rise_by_the_structures'_B3LYP-D4_kJ_per_mol": 87.0}, "rates": [{"celsius": 25, "barrier_by_ωB97M-V_kJ_per_mol": 99.9, "log10_of_the_rate_per_second_with_1_mol_per_L_of_etchant_with_its_parts_together": {"ωB97M-V": -4.7, "PBE0-D3(BJ)": -1.4, "r²SCAN-D4": 4.5, "LC-ωPBE-D3(BJ)": -8.4, "ωB97M-V in C-PCM": -5.4}}, {"celsius": 80, "barrier_by_ωB97M-V_kJ_per_mol": 110.7, "log10_of_the_rate_per_second_with_1_mol_per_L_of_etchant_with_its_parts_together": {"ωB97M-V": -3.5, "PBE0-D3(BJ)": -0.7, "r²SCAN-D4": 4.2, "LC-ωPBE-D3(BJ)": -6.6, "ωB97M-V in C-PCM": -4.1}}], "another_path": {"mechanism": "oxidation in one step", "points": ["the reactants' complex", {"point": "saddle 3", "what": "Between the two ends of its descents, Si2–O7 forms, H5–O7 forms, Si2–H5 breaks and O6–O7 breaks.", "unstable_mode_per_cm": "574i", "that_mode_mostly_changes": ["H5–O7", "O6–O7"], "free_energy_at_25_C_kJ_per_mol": {"ωB97M-V": 101.0, "PBE0-D3(BJ)": 84.5, "r²SCAN-D4": 47.4, "LC-ωPBE-D3(BJ)": 122.4, "ωB97M-V in C-PCM": 107.9}, "energy_without_thermal_terms_by_ωB97M-V_kJ_per_mol": 45.5, "centre": "Si2", "centre's_charge": 0.91, "centre's_neighbours": [{"atoms": "Si2–H5", "group": "H, which leaves", "length_ang": 1.574, "bond_order": 0.6, "charge": -0.13}, {"atoms": "Si2–O1", "group": "OH", "length_ang": 1.672, "bond_order": 0.73, "charge": -0.93, "hydrogen_bonds_accepted": 0, "angle_from_the_leaving_atom": 126}, {"atoms": "Si2–Si3", "group": "SiH₃", "length_ang": 2.362, "bond_order": 0.9, "charge": 0.28, "angle_from_the_leaving_atom": 118}, {"atoms": "Si2–Si4", "group": "SiH₃", "length_ang": 2.407, "bond_order": 0.84, "charge": 0.26, "angle_from_the_leaving_atom": 88}, {"atoms": "Si2–O7", "group": "O(O)", "length_ang": 1.813, "bond_order": 0.47, "charge": -0.55, "hydrogen_bonds_accepted": 2, "angle_from_the_leaving_atom": 61}], "other_changing_bonds": [{"atoms": "H5–O7", "length_ang": 1.738, "bond_order": 0.19}, {"atoms": "O6–O7", "length_ang": 1.708, "bond_order": 0.71}]}, "the products' complex"], "barrier_at_25_C_kJ_per_mol": {"ωB97M-V": 101.0, "PBE0-D3(BJ)": 84.5, "r²SCAN-D4": 47.4, "LC-ωPBE-D3(BJ)": 122.4, "ωB97M-V in C-PCM": 107.9}}, "net_reaction": {"about": "That bond's reaction with the neutral reagent, between separate molecules in the continuum with no explicit water, each at 1 mol/L but for water, which is pure. The path's own products may differ from these, as by taking up water. Against eight measured equilibria, ωB97M-V's net reactions are 28 kJ/mol (109%) too favourable for the four in which HF replaces a borate's OH, and 6 (47%) off on average for the rest.", "smiles": "OO + O[SiH]([SiH3])[SiH3] >> O + O[Si](O)([SiH3])[SiH3]", "free_energy_at_25_C_kJ_per_mol": {"ωB97M-V": -431.0, "PBE0-D3(BJ)": -423.0, "r²SCAN-D4": -425.9, "LC-ωPBE-D3(BJ)": -431.2, "CCSD(T)": -441.7, "ωB97M-V in C-PCM": -428.7}, "energy_without_thermal_terms_by_ωB97M-V_kJ_per_mol": -449.5}, "starts_in_the_search": 7747, "series": ["Si–H, with OH or SiH₃ on the centre, in which what changes is the number of SiH₃ groups on the centre", "M(OH)–H with two M′H₃ groups, in which what changes is the elements M and M′", "Si(SiH₃)(OH)R–H, in which what changes is the group R on the centre", "Si(SiH₃)₂(OH)–H with each etchant"], "structures_ang": {"the separate cluster": ["O -0.884 -1.201 -1.616", "Si -0.354 0.138 -0.758", "Si -1.498 0.364 1.288", "Si 1.972 0.069 -0.392", "H -0.777 -2.074 -1.207", "H -0.682 1.289 -1.640", "H -1.045 1.600 1.982", "H -2.969 0.446 1.080", "H -1.213 -0.800 2.169", "H 2.719 -0.046 -1.674", "H 2.406 1.311 0.303", "H 2.326 -1.096 0.463"], "the reactants' complex": ["O 0.689 -0.372 0.059", "Si 1.312 -1.775 0.589", "Si 1.436 -1.854 2.945", "Si 0.044 -3.638 -0.117", "H 2.706 -2.001 0.085", "O 1.946 1.259 -1.507", "O 1.114 1.227 -2.688", "N -1.626 -0.035 -1.210", "O -0.596 3.265 -2.240", "O -0.108 1.475 1.767", "O -1.889 2.533 0.046", "H -2.316 -0.765 -1.007", "H 2.255 -0.740 3.503", "H 2.047 -3.133 3.407", "H 0.083 -1.760 3.562", "H 0.635 -4.914 0.376", "H -1.353 -3.562 0.399", "H -0.044 -3.726 -1.603", "H 1.480 0.600 -0.889", "H 0.490 1.989 -2.533", "H -1.485 0.022 -2.224", "H -1.966 0.879 -0.856", "H -0.693 -0.247 -0.721", "H -0.129 4.104 -2.111", "H -1.069 3.096 -1.388", "H 0.240 0.767 1.144", "H 0.657 2.033 1.970", "H -2.599 3.028 0.481", "H -1.259 2.245 0.761"], "saddle 1": ["O 1.117 -3.383 1.919", "Si 0.640 -1.969 1.109", "Si -0.122 -0.415 2.698", "Si -1.014 -2.738 -0.361", "H 1.848 -1.464 0.402", "O 0.078 0.158 -0.365", "O -1.177 0.885 -0.393", "N 1.716 1.978 0.145", "O 0.836 -0.259 -2.924", "O -1.292 1.473 -3.072", "O -1.066 3.215 1.118", "H 1.793 -3.290 2.608", "H -1.529 -0.010 2.446", "H -0.076 -1.001 4.070", "H 0.715 0.815 2.722", "H -0.545 -2.719 -1.773", "H -2.253 -1.925 -0.271", "H -1.384 -4.146 -0.040", "H 0.909 1.046 -0.113", "H -1.284 1.120 -1.353", "H 2.476 1.657 0.749", "H 2.129 2.373 -0.704", "H 1.210 2.724 0.634", "H 0.587 -0.201 -1.961", "H 0.646 -1.175 -3.177", "H -0.560 0.835 -3.251", "H -2.072 1.096 -3.506", "H -1.130 2.376 0.604", "H -1.197 2.946 2.039"], "intermediate 1": ["O -1.350 -0.641 -1.220", "Si 0.236 -0.698 -0.297", "Si -0.782 -1.016 1.827", "Si 0.981 -2.616 -1.441", "H 0.551 0.638 -0.874", "O 1.800 -0.587 0.764", "O 2.989 -0.428 -0.075", "N 1.683 1.982 1.757", "O -2.464 1.736 -0.608", "O -1.103 -0.100 -3.883", "O -1.012 2.734 1.488", "H -1.942 -1.400 -1.100", "H -0.196 -0.198 2.927", "H -2.243 -0.723 1.799", "H -0.646 -2.441 2.249", "H -0.117 -3.625 -1.515", "H 1.352 -2.316 -2.856", "H 2.152 -3.301 -0.821", "H 1.785 0.981 1.436", "H 3.490 -1.236 0.131", "H 2.287 2.590 1.194", "H 1.959 2.062 2.741", "H -1.540 2.352 0.740", "H -3.390 1.605 -0.354", "H -2.130 0.829 -0.848", "H -1.188 -0.313 -2.919", "H -0.351 -0.632 -4.182", "H -1.496 2.484 2.289", "H 0.683 2.280 1.648"], "saddle 2": ["O -0.023 -0.241 2.795", "Si 0.894 -0.369 1.397", "Si 3.001 -0.435 2.560", "Si 1.121 1.668 0.220", "H 1.355 -1.666 0.633", "O -1.868 -0.599 0.095", "O -0.291 -1.188 0.322", "N 0.241 -1.491 -2.396", "O -2.285 1.420 -1.667", "O -0.425 0.957 -3.594", "O -2.780 -0.086 2.548", "H -1.006 -0.202 2.731", "H 3.203 -1.695 3.344", "H 4.134 -0.390 1.582", "H 3.256 0.685 3.523", "H 1.607 1.458 -1.175", "H -0.162 2.422 0.122", "H 2.100 2.581 0.878", "H -2.248 -1.415 -0.273", "H -0.366 -2.228 -2.772", "H 1.219 -1.758 -2.550", "H 0.067 -1.383 -1.365", "H 0.039 -0.585 -2.887", "H -2.100 0.690 -1.018", "H -2.089 2.235 -1.181", "H 0.303 1.588 -3.482", "H -1.097 1.215 -2.909", "H -3.217 -0.868 2.918", "H -2.583 -0.320 1.602"], "the products' complex": ["O -0.260 -0.710 0.549", "Si 1.060 -0.719 -0.382", "Si 0.510 -1.742 -2.446", "Si 2.865 -1.832 0.657", "H 0.966 1.474 -0.989", "O -0.422 2.552 -1.247", "O 1.641 0.816 -0.694", "N -2.344 0.539 -0.541", "O -0.595 3.429 1.301", "O -1.255 -2.993 1.507", "O -0.475 1.014 2.533", "H -0.370 3.270 -1.896", "H 1.644 -1.766 -3.415", "H 0.067 -3.154 -2.258", "H -0.618 -1.020 -3.110", "H 2.530 -3.264 0.899", "H 3.196 -1.223 1.978", "H 4.104 -1.804 -0.171", "H -0.467 2.988 -0.353", "H -1.564 -0.040 -0.076", "H -1.884 1.360 -0.977", "H -2.829 -0.011 -1.257", "H -3.024 0.856 0.157", "H -0.507 2.569 1.792", "H 0.157 3.966 1.593", "H -1.193 -3.635 0.785", "H -0.870 -2.152 1.130", "H -0.345 0.331 1.804", "H 0.282 0.902 3.127"], "saddle 3": ["O 0.995 -0.463 -2.178", "Si -0.394 -0.439 -1.247", "Si -0.671 -2.318 0.156", "Si -1.884 -0.996 -3.053", "H -1.298 0.819 -0.972", "O 1.531 0.523 0.968", "O 0.115 0.736 0.037", "N -1.418 0.904 2.366", "O 3.382 0.071 -0.906", "O 0.905 3.220 -0.958", "O 0.783 -0.576 3.362", "H 1.863 -0.256 -1.756", "H -1.777 -2.099 1.135", "H -1.015 -3.548 -0.613", "H 0.553 -2.628 0.951", "H -3.276 -1.187 -2.537", "H -1.551 -2.248 -3.804", "H -1.981 0.086 -4.083", "H 1.627 1.449 1.250", "H -0.967 0.953 1.421", "H -0.790 0.321 2.961", "H -2.343 0.469 2.294", "H -1.514 1.843 2.766", "H 3.759 0.916 -1.194", "H 2.798 0.296 -0.133", "H 0.570 2.351 -0.639", "H 0.140 3.634 -1.384", "H 1.140 -0.288 2.484", "H 0.719 -1.541 3.305"]}, "run_times": ["search by a learned potential (OrbMol-v2) plus a model of solvation (29 atoms): 726 s on 32 vCPUs (AMD EPYC).", "convergence of saddles, with the descents to their ends, by B3LYP-D4 in C-PCM water, in PySCF, 3 runs (29 atoms): 617 to 813 s each on 8 vCPUs (AMD EPYC).", "relaxation of the lowest candidates by B3LYP-D4 in C-PCM water, in PySCF, 3 runs (29 atoms): 428 to 516 s each on 8 vCPUs (AMD EPYC).", "vibrations by B3LYP-D4 in C-PCM water, in PySCF, 7 runs (17 to 29 atoms): 131 to 994 s each on 16 vCPUs (AMD EPYC, Intel Xeon).", "search by a learned potential (OrbMol-v2) plus a model of solvation, 3 runs (12 to 17 atoms): 17 to 508 s each on 16 vCPUs (AMD EPYC).", "relaxation of the lowest candidates by B3LYP-D4 in C-PCM water, in PySCF, 5 runs (3 to 17 atoms): 17 to 174 s each on 4 vCPUs (AMD EPYC).", "vibrations by B3LYP-D4 in C-PCM water, in PySCF, 4 runs (3 to 13 atoms): 7 to 368 s each on 4 vCPUs (AMD EPYC).", "search by a learned potential (OrbMol-v2) plus a model of solvation, 2 runs (3 to 4 atoms): 10 to 60 s each on 4 vCPUs (AMD EPYC).", "def2-TZVPD single points in PySCF, in four functionals in SMD water, and in ωB97M-V also in C-PCM and a vacuum, 11 runs (3 to 29 atoms): 18 to 1,188 s each on 4 vCPUs (AMD EPYC)."]}